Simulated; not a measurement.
{"material": "amorphous Al₅₅Si₄₅ oxynitride with 30% N", "nominal_atomic_percent": {"Al": 22.0, "N": 18.0, "O": 42.0, "Si": 18.0}, "how_its_cells_were_made": "The learned potential PET-MAD-S 1.6 cooled 6 melts of about 100 atoms (starting temperature 3600 to 4400 K) at 79 to 96 K/ps, with its pressure corrected to DFT's, to 45% of their starting temperature, and then to 300 K in a few ps. VASP, in r²SCAN+rVV10 without spin, then relaxed each glass's atoms and volume at 0 K. Springs kept the hot anions from pairing. So fast a quench leaves more disorder than a real glass has, and the composition may really crystallise or unmix.", "cell": "Number 2 of 6. One cell's values scatter about the glass's.", "atoms_in_the_cell": {"Al": 22, "N": 18, "O": 42, "Si": 18}, "structure": {"method": "A learned potential's quench, last relaxed in r²SCAN+rVV10 by our DFT code.", "cubic_cell_side_angstrom": 10.481, "positions_angstrom": {"Al": [[2.29, 7.62, 1.69], [8.56, 4.44, 0.54], [9.78, 5.39, 3.49], [5.02, 2.69, 8.35], [2.06, 8.56, 4.59], [3.15, 4.57, 8.29], [5.5, 10.34, 7.93], [9.96, 8.63, 3.49], [8.24, 10.13, 6.02], [4.67, 7.55, 3.86], [5.77, 5.76, 10.25], [1.82, 1.62, 2.42], [3.71, 3.53, 0.81], [7.47, 6.62, 4.41], [5.66, 2.06, 2.57], [8.77, 6.97, 8.71], [7.93, 3.66, 5.29], [6.94, 9.76, 3.23], [4.1, 7.59, 9.11], [4.68, 4.35, 5.54], [8.69, 1.11, 3.67], [8.19, 7.41, 1.58]], "N": [[2.22, 3.5, 2.09], [7.14, 0.96, 2.45], [7.28, 5.7, 1.03], [4.52, 5.79, 8.75], [4.83, 1.48, 4.18], [0.44, 9.54, 10.01], [5.92, 6.32, 3.46], [4.9, 8.64, 7.82], [8.59, 9.78, 4.21], [2.59, 7.75, 10.23], [9.19, 4.89, 9.22], [8.99, 7.05, 3.28], [0.69, 4.44, 4.32], [9.86, 10.47, 6.87], [6.52, 3.95, 8.52], [4.55, 2.02, 1.17], [7.01, 6.75, 8.18], [1.75, 5.94, 2.29]], "O": [[4.01, 3.63, 7.04], [3.56, 4.51, 4.27], [5.4, 7.5, 10.44], [3.2, 7.28, 4.67], [8.22, 4.98, 4.27], [3.65, 3.34, 9.49], [7.1, 9.66, 7.35], [5.05, 9.92, 0.7], [5.32, 1.07, 9.25], [1.42, 8.59, 7.75], [4.03, 7.9, 2.14], [1.29, 8.56, 2.93], [0.19, 6.87, 9.33], [2.97, 9.97, 5.09], [3.02, 0.31, 2.62], [8.49, 4.36, 6.74], [8.89, 2.24, 8.14], [6.91, 7.82, 5.63], [9.92, 4.64, 1.73], [9.37, 7.89, 7.33], [8.47, 0.25, 0.02], [1.51, 5.03, 7.9], [8.03, 2.81, 0.47], [5.23, 9.39, 3.83], [9.17, 2.56, 4.62], [6.32, 3.65, 2.79], [9.37, 8.97, 1.75], [4.81, 4.97, 1.12], [1.23, 4.59, 10.31], [5.6, 5.64, 6.22], [9.57, 1.45, 2.2], [1.11, 1.74, 4.02], [7.31, 1.08, 5.45], [5.22, 1.34, 6.95], [2.97, 0.29, 9.86], [8.56, 7.99, 10.23], [1.18, 1.4, 0.83], [6.75, 8.49, 1.94], [0.88, 1.41, 8.7], [6.18, 3.29, 5.46], [0.46, 2.55, 6.47], [0.43, 8.5, 5.28]], "Si": [[0.35, 2.85, 4.88], [1.36, 0.57, 10.0], [0.06, 8.9, 6.85], [5.26, 8.46, 1.22], [3.91, 0.09, 3.95], [8.26, 3.75, 8.2], [5.82, 1.69, 5.48], [6.09, 5.14, 2.28], [1.09, 4.64, 1.42], [1.26, 8.2, 9.34], [10.25, 1.5, 7.53], [2.19, 4.71, 3.49], [5.95, 5.47, 7.78], [0.43, 5.24, 9.06], [8.3, 1.4, 1.2], [9.37, 9.4, 0.2], [6.43, 8.08, 7.2], [4.36, 0.77, 0.12]]}}, "density": {"method": "The volume that VASP's r²SCAN+rVV10 gave after the learned potential's quench.", "known_error": "It was 4% from the measured density (root mean square) in 45 oxide glasses and dense films.", "g_per_cm3": 2.92}, "thermal_conductivity": {"method": "Calculated by the harmonic theory of Allen and Feldman, in r²SCAN+rVV10 without spin, by our plane-wave PAW DFT code. That relaxed the cell's atoms again at its volume, to 0.003 eV/Å, and found its force constants by perturbation theory, at 500 eV and Γ. They were interpolated to 4×4×4 wavevectors, with the long-ranged forces of the Born charges. A mode's diffusivity sums its couplings to the others by the heat flux, and we gave that sum's delta function a Gaussian's standard deviation of 1.6 meV, which is four spacings of the lower half of the modes. The modes have Bose–Einstein statistics, and the structure is frozen at every temperature. Anharmonicity, the long free paths of sound waves, any electrons' heat and a film's interfaces are left out.", "known_error": "It usually reads low, and it failed its check on films. For about 55 bulk oxide glasses at room temperature, it gave a median 0.8 of the measured value, and 0.65 to 1.1 for eight in ten. About a quarter of those were measured as diffusivities, which we multiplied by our own heat capacities. For 19 oxide and nitride films the median was 0.8 too, but that range was 0.5 to 1.6, and it predicted the changes between one laboratory's films no better than assuming none. In–Zn and In–Ga–Zn oxides read 0.45 to 0.75, and no oxide of Hf or Zr could be checked. Other temperatures are nearly unchecked, and the cold values can be much lower still, as Si₃N₄'s was at 100 K.", "at_300_k_w_per_m_k": 1.25, "along_x_y_and_z_at_300_k_w_per_m_k": [1.21, 1.31, 1.22], "by_temperature_w_per_m_k": {"100 K": 0.494, "150 K": 0.77, "200 K": 0.977, "250 K": 1.13, "300 K": 1.25, "400 K": 1.4, "500 K": 1.49, "600 K": 1.54}}, "dielectric_response": {"method": "Perturbation theory in r²SCAN+rVV10 by our DFT code, on a shifted 2×2×2 mesh, with the ions' part from the harmonic modes at Γ. One soft mode can dominate that part in a cell.", "known_error": "These weren't themselves checked against measurements. In 356 oxide cells both constants were a median 2% above those of a method in VASP, whose static constant erred by about 25% against measured oxides. That one was 1.6 to 1.8 times too high for five of nine films with much La or Zr, and only 0.4 to 0.6 of the four highest measured constants, those of Nb₂O₅, SrTa₂O₆, LaLuO₃ and a bismuth borate.", "electronic_dielectric_constant": 3.04, "static_dielectric_constant": 7.1, "mean_born_charges_e": {"Al": 2.73, "N": -2.15, "O": -1.86, "Si": 3.16}}, "run_times": ["r²SCAN+rVV10 relaxation, perturbation theory with a field and Allen–Feldman sums in our DFT code (100 atoms): 453 s on 16 vCPUs (AMD EPYC)."]}